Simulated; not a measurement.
{"formula": "Li12Mo5O17", "space_group": "P-1", "property": "orbital make-up of the electronic states", "method": {"name": "r²SCAN+U (U = 2.7 eV on Mo), with Löwdin's projections of the states", "program": "our DFT code", "known_error": "In our tests on eleven compounds of Cr to Ni, VASP's U, which acts on other orbitals than our DFT code's, gave the d states 1 to 9 points more of the valence edge, in one made the lowest empty state another band's, and moved the d states' centre up by up to 0.4 eV and the anion's p down by up to 0.6 in the five where those were compared, while another choice of orbitals often changes a share by 10 to 60% of itself."}, "notes": ["Our DFT code projects the states on free atoms' orbitals, made orthogonal by Löwdin's method, and our own script averages over energy, so counts and shares are approximate.", "A shell's centre is the mean energy of the middle 80% of its filled states, over all its element's atoms, and its marks are the means around their 10% and 90% points. Its count includes its share of the bonds, so a formally empty shell has one too.", "What a shell has below the lowest energy that is counted, as in the 2s bands of N, O and F, is left out, so its count can be short.", "Energies are from the valence-band top, and states are counted down to −12 eV. A shell may have gaps between its marks, so its centre is a mean and needn't be a level. Weight in a distant band can pull a mark far out, and the centre too.", "The U lowers the filled states of the shell that it acts on and raises the empty ones, so these figures depend on its size.", "The shares of the highest filled and the lowest empty state are means over any states that are degenerate with them. Those within 0.3 eV can differ, since a flatter band nearby can outweigh that state.", "The rest of the states lies in shells that aren't named, such as most elements' outer s, or in no orbital, as between the atoms. Most metals' empty p shells aren't projected on, so their neighbours' counts and shares take in part of that weight.", "The remaining notes are on the crystal's structure and ground state.", "The gap in r²SCAN+U may be too narrow, but a U on Mo or W can also open a gap in a crystal that is really a metal.", "r²SCAN+U can choose the wrong magnetic order, or give one to a crystal that really has none."], "caution": "The crystal's structure or ground state is in some doubt; see the notes after the results.", "values": {"filled_shells": {"Mo 4d": {"electrons_per_atom": 3.7, "centre_eV": -4.62, "lower_mark_eV": -6.7, "upper_mark_eV": -0.4}, "O 2p": {"electrons_per_atom": 5.1, "centre_eV": -4.01, "lower_mark_eV": -6.2, "upper_mark_eV": -2.2}}, "shares_within_0.3_eV_of_the_valence_band_top_percent": {"Mo 4d": 49, "O 2p": 47, "the rest": 4}, "shares_within_0.3_eV_of_the_conduction_band_bottom_percent": {"Mo 4d": 67, "O 2p": 28, "the rest": 5}, "shares_of_the_highest_filled_state_percent": {"O 2p": 49, "Mo 4d": 48, "the rest": 3}, "shares_of_the_lowest_empty_state_percent": {"Mo 4d": 64, "O 2p": 29, "the rest": 8}, "other_spins_edge_below_the_valence_band_top_eV": 0.02, "other_spins_edge_above_the_conduction_band_bottom_eV": 0.03, "top_and_bottom_have_opposite_spins": false}, "structure": {"cell": {"a": 6.544, "b": 9.037, "c": 11.516, "alpha": 100.88, "beta": 96.71, "gamma": 107.34}, "sites": [["Li", "2i", 0.0178, 0.1639, 0.0725], ["Li", "2i", 0.0481, 0.6655, 0.5785], ["Li", "2i", 0.0941, 0.4768, 0.2135], ["Li", "2i", 0.1066, 0.9797, 0.7267], ["Li", "2i", 0.1675, 0.8064, 0.3717], ["Li", "2i", 0.2035, 0.6316, 0.0121], ["Li", "2i", 0.2947, 0.7734, 0.8216], ["Li", "2i", 0.3488, 0.6047, 0.4444], ["Li", "2i", 0.3813, 0.0991, 0.9618], ["Li", "2i", 0.4267, 0.9184, 0.5972], ["Li", "2i", 0.4326, 0.4181, 0.106], ["Li", "2i", 0.4702, 0.7311, 0.2519], ["Mo", "2i", 0.1663, 0.3174, 0.8795], ["Mo", "2i", 0.223, 0.1323, 0.5176], ["Mo", "2i", 0.2516, 0.4561, 0.6585], ["Mo", "2i", 0.2833, 0.9552, 0.1596], ["Mo", "2i", 0.3085, 0.2762, 0.3033], ["O", "2i", 0.0073, 0.2453, 0.2487], ["O", "2i", 0.0407, 0.0834, 0.8902], ["O", "2i", 0.0457, 0.5755, 0.3953], ["O", "2i", 0.1133, 0.9123, 0.5419], ["O", "2i", 0.1256, 0.3962, 0.0356], ["O", "2i", 0.1591, 0.7312, 0.1856], ["O", "2i", 0.193, 0.2346, 0.6946], ["O", "2i", 0.2265, 0.5304, 0.8394], ["O", "2i", 0.2373, 0.0423, 0.3367], ["O", "2i", 0.2795, 0.356, 0.4789], ["O", "2i", 0.2935, 0.8745, 0.9957], ["O", "2i", 0.3468, 0.182, 0.1356], ["O", "2i", 0.3619, 0.6797, 0.6358], ["O", "2i", 0.4153, 0.507, 0.2802], ["O", "2i", 0.4371, 0.0167, 0.78], ["O", "2i", 0.4458, 0.3279, 0.9203], ["O", "2i", 0.4789, 0.8343, 0.4289]], "relaxed_in": "r²SCAN+U (U = 2.7 eV on Mo)", "starting_structure": "a calculated one from the Materials Project"}, "ground_state": {"method": "r²SCAN+U", "program": "our DFT code", "energy_above_hull_meV_per_atom": 28, "magnetic_order": "ferrimagnetic", "kind_of_order_is_decided_in_this_method": false}, "notes_on_the_results": {"notes": ["The remaining notes are on the crystal's structure and ground state.", "The magnetic order is undecided, since the lowest states are too close to rank with confidence.", "The gap depends on the order: in r²SCAN+U and on the same k-points, another state, with opposed spins and no net moment, has a gap that is 0.09 eV wider.", "In its magnetic order, a distortion shifts atoms by up to 0.02 Å, which is averaged out in the structure that is given.", "The electrons with a U may settle in several states, and this is the lowest that a search found in this cell.", "A U works against bonds between atoms of Mo or W, and favours moments in their place. In this crystal, atoms of Mo or W have moments, and their polyhedra share edges or faces. Not all such neighbours really bond. But if these do, their moments, their couplings and the gap may be false, and a form with shorter bonds may be more stable. An oxide may also seem much more stable than it is: of 36 with such moments, the U lowered the energy above the hull in 28, and by over 100 meV per atom in 11."]}, "run_times": {"this_property": ["Our DFT code, r²SCAN+U single point with density of states (68 atoms, 36 k-points, 315-point k-mesh for the density of states, spin-polarised): 27 min on 16 vCPUs (AMD EPYC)."]}}